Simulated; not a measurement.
{"series": "W through monolayer 1H-MoS₂ with one S vacancy in the upper face, under biaxial tension", "what_changes": "the strain", "about": "These values are gathered from the members' own records, and the series may have further members that aren't given here. A pair of members is compared in the methods that have both. The methods disagree on it if two put it in opposite orders, each by more than any stated margin, and it's otherwise too close to tell if one is within that margin. Signs are counted likewise. A percentage is null where the mean size is within the margin. Agreement between methods doesn't show that they're right.", "quantities": [{"quantity": "the barrier for one neutral atom to pass through, from where it lands on the upper face (0 where it falls into the opening; a low one can hide a deep trap, as it leaves out the energy to get away), in eV", "methods_and_checks": ["Plane-wave PAW DFT in our DFT code, on a neutral, free-standing sheet. r²SCAN+rVV10 (in TaS₂ and NbS₂, rev-vdW-DF2) relaxed the minima and paths, which the learned potential PET-MAD-S 1.6 proposed, and the other functionals are single points at its structures. The barriers are unchecked, as we found no measured one for a metal's passage through a known opening. Against related measurements, mostly on supported sheets or bulk crystals, r²SCAN+rVV10 missed two of our marks. Taking a top under the free atom's energy plus 0.3 eV as passable, it gave 4 of 5 reported outcomes (3 of them inferred with DFT's help), but not the only one that was blocked, Au at bilayer silica. For K on graphene it gave a binding 46% (0.46 eV) stronger, and a height just over 7% lower, than those on graphite, against marks of 25% and 7%. It met our marks on 6 bond lengths in graphene's holes (1.2% off on average; 4 are EXAFS fits of N-doped carbon powders) and on adatoms' sites and magnetism (5 of 6 right, but not Co's site). The search can miss a lower path or minimum. A second one, with other random starts and twice the effort, moved 5 of 58 random cases' barriers by over 0.1 eV: one down by 0.4 eV (53%), and four up by 8 to 14%. Another learned potential led DFT to a barrier over 0.1 eV lower in 2 of 27 (by 4 to 5%), and to such a deeper minimum in 1 of 28 (by 7% of its binding). Cells about twice as large moved 10 barriers by 0.05 eV on average (1.5% of their mean, but 45% of the smallest), and their binding energies by up to 7%, though the cases that depend most on the k-mesh weren't among them. In 4 cases VASP, on the same structures, differed by up to 0.02 eV in the barrier (at most 8%) and up to 0.13 eV in the binding energy (29% of that one)."], "members": [{"member": "0%", "note": "On the way from below the atom meets a trap, out of which it has to climb about 4.1 eV in r²SCAN+rVV10, more than the barrier from that side. In r²SCAN+rVV10 the cell's moment is 2 μB at the upper landing and 0 at the top, so the barrier assumes that the spin changes freely on the way.", "r²SCAN+rVV10": 3.1, "HSE06+rVV10": 2.84, "rev-vdW-DF2": 2.95, "RPBE": 3.22}, {"member": "2%", "r²SCAN+rVV10": 2.29, "HSE06+rVV10": 1.97, "rev-vdW-DF2": 2.41, "RPBE": 2.47}, {"member": "4%", "r²SCAN+rVV10": 2.14, "HSE06+rVV10": 2.13, "rev-vdW-DF2": 2.12, "RPBE": 2.07}, {"member": "6%", "note": "In r²SCAN+rVV10 the cell's moment is 0 μB at the upper landing and 2 at the top, so the barrier assumes that the spin changes freely on the way.", "r²SCAN+rVV10": 1.09, "HSE06+rVV10": 0.8, "rev-vdW-DF2": 1.33, "RPBE": 1.34}], "agreement": {"margin": 0.1, "all methods": {"on_each_member's_sign": {"agree": 4, "disagree": 0}, "on_each_pair's_order": {"agree": 5, "disagree": 1}}, "HSE06+rVV10 against r²SCAN+rVV10": {"on_each_member's_sign": {"agree": 4, "disagree": 0}, "on_each_pair's_order": {"agree": 5, "disagree": 1}, "mean_difference": -0.22, "mean_absolute_difference_as_percent_of_the_mean_size": 10.2, "mean_absolute_difference_in_changes_between_members_as_percent_of_their_mean_size": 15.5}, "rev-vdW-DF2 against r²SCAN+rVV10": {"on_each_member's_sign": {"agree": 4, "disagree": 0}, "on_each_pair's_order": {"agree": 6, "disagree": 0}, "mean_difference": 0.0475, "mean_absolute_difference_as_percent_of_the_mean_size": 6.1, "mean_absolute_difference_in_changes_between_members_as_percent_of_their_mean_size": 21.2}, "RPBE against r²SCAN+rVV10": {"on_each_member's_sign": {"agree": 4, "disagree": 0}, "on_each_pair's_order": {"agree": 6, "disagree": 0}, "mean_difference": 0.12, "mean_absolute_difference_as_percent_of_the_mean_size": 7.2, "mean_absolute_difference_in_changes_between_members_as_percent_of_their_mean_size": 16.5}}}, {"quantity": "the atom's binding energy in the deepest minimum that was found at the opening with the sheet's atoms in their places, from the free atom (positive where it binds), in eV", "methods_and_checks": ["Plane-wave PAW DFT in our DFT code, on a neutral, free-standing sheet. r²SCAN+rVV10 (in TaS₂ and NbS₂, rev-vdW-DF2) relaxed the minima and paths, which the learned potential PET-MAD-S 1.6 proposed, and the other functionals are single points at its structures. The barriers are unchecked, as we found no measured one for a metal's passage through a known opening. Against related measurements, mostly on supported sheets or bulk crystals, r²SCAN+rVV10 missed two of our marks. Taking a top under the free atom's energy plus 0.3 eV as passable, it gave 4 of 5 reported outcomes (3 of them inferred with DFT's help), but not the only one that was blocked, Au at bilayer silica. For K on graphene it gave a binding 46% (0.46 eV) stronger, and a height just over 7% lower, than those on graphite, against marks of 25% and 7%. It met our marks on 6 bond lengths in graphene's holes (1.2% off on average; 4 are EXAFS fits of N-doped carbon powders) and on adatoms' sites and magnetism (5 of 6 right, but not Co's site). The search can miss a lower path or minimum. A second one, with other random starts and twice the effort, moved 5 of 58 random cases' barriers by over 0.1 eV: one down by 0.4 eV (53%), and four up by 8 to 14%. Another learned potential led DFT to a barrier over 0.1 eV lower in 2 of 27 (by 4 to 5%), and to such a deeper minimum in 1 of 28 (by 7% of its binding). Cells about twice as large moved 10 barriers by 0.05 eV on average (1.5% of their mean, but 45% of the smallest), and their binding energies by up to 7%, though the cases that depend most on the k-mesh weren't among them. In 4 cases VASP, on the same structures, differed by up to 0.02 eV in the barrier (at most 8%) and up to 0.13 eV in the binding energy (29% of that one)."], "members": [{"member": "0%", "note": "In r²SCAN+rVV10 a minimum with an atom of the sheet out of its place lies 1.1 eV deeper.", "r²SCAN+rVV10": 4.7, "HSE06+rVV10": 4.92, "rev-vdW-DF2": 5.12, "RPBE": 3.96}, {"member": "2%", "r²SCAN+rVV10": 5.05, "HSE06+rVV10": 5.45, "rev-vdW-DF2": 5.53, "RPBE": 4.21}, {"member": "4%", "r²SCAN+rVV10": 5.75, "HSE06+rVV10": 6.17, "rev-vdW-DF2": 6.19, "RPBE": 4.88}, {"member": "6%", "r²SCAN+rVV10": 6.16, "HSE06+rVV10": 6.21, "rev-vdW-DF2": 6.99, "RPBE": 5.72}], "agreement": {"margin": 0.1, "all methods": {"on_each_member's_sign": {"agree": 4, "disagree": 0}, "on_each_pair's_order": {"agree": 5, "disagree": 0, "too_close_to_tell": 1}}, "HSE06+rVV10 against r²SCAN+rVV10": {"on_each_member's_sign": {"agree": 4, "disagree": 0}, "on_each_pair's_order": {"agree": 5, "disagree": 0, "too_close_to_tell": 1}, "mean_difference": 0.272, "mean_absolute_difference_as_percent_of_the_mean_size": 5.0, "mean_absolute_difference_in_changes_between_members_as_percent_of_their_mean_size": 25.4}, "rev-vdW-DF2 against r²SCAN+rVV10": {"on_each_member's_sign": {"agree": 4, "disagree": 0}, "on_each_pair's_order": {"agree": 6, "disagree": 0}, "mean_difference": 0.543, "mean_absolute_difference_as_percent_of_the_mean_size": 10.0, "mean_absolute_difference_in_changes_between_members_as_percent_of_their_mean_size": 25.0}, "RPBE against r²SCAN+rVV10": {"on_each_member's_sign": {"agree": 4, "disagree": 0}, "on_each_pair's_order": {"agree": 6, "disagree": 0}, "mean_difference": -0.723, "mean_absolute_difference_as_percent_of_the_mean_size": 13.3, "mean_absolute_difference_in_changes_between_members_as_percent_of_their_mean_size": 27.4}}}]}